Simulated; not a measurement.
{"material": "KTaO₃/CaTiO₃ on SrTiO₃(001)", "family": "junctions of perovskite oxides", "design": {"substrate": "SrTiO3", "face": "001", "first": "KTaO3", "second": "CaTiO3"}, "junction": "KTaO₃/CaTiO₃ on SrTiO₃(001)", "structure": "perovskite", "substrate": "SrTiO₃", "face": "(001)", "method": {"program": "dft", "version": "0.2.0 for most permittivities and relaxations of superlattices", "settings": "PAW at 520 eV. Each layer is relaxed in r²SCAN as a strained bulk crystal. Its band edges are those of a dielectric-dependent hybrid, which is PBE0 with its share of exact exchange set once to the inverse of the layer's electronic permittivity in r²SCAN. r²SCAN adds the shifts from a finer k-mesh and from spin–orbit coupling. The potentials at the atoms of an r²SCAN superlattice line up the two layers, whose middles are held while the interfaces relax, and the barriers are the mean of its two interfaces'."}, "check_against_measurements": {"summary": "The barrier for holes was compared with five measured junctions (Schafranek et al., 2011; Treske et al., 2015; Baniecki et al., 2017; Kim et al., 2019; Hoffmann et al., 2026), which are too few for a verdict. Two of the five are photoemission values that their authors think 0.3 and 0.4 eV too small, and two more junctions were left out since laboratories disagree. Its mean error was 0.58 eV in a value, more than the measured values' mean size of 0.34 eV, and 0.43 eV in a change between two junctions, which beats predicting no change (0.73 eV) only through one of the five. Two barriers calculated as 1.1 eV were measured as 0.16 and 0.30 eV, and one calculated as −0.54 eV as 0.15 eV. HSE06, which hadn't been chosen beforehand, did better on the same five, with 0.37 eV in a value and 0.16 eV in a change. The barrier for electrons did worse than predicting no change, with a mean error of 1.2 eV on six junctions, whose values were derived from valence offsets and gaps, or from tunnelling fits that their authors call underestimates (Kim et al., 2017 and 2019; Cho et al., 2021). Alloys and the gaps are unchecked.", "properties": {"barrier for holes": {"bar": "missed, with too few cases, an error in a change of 0.43 eV, against a bar of 0.35 and 0.73 for predicting no change, and an error in a value of 0.58 eV, against a bar of 0.17", "least_change_taken_as_resolved": "0.75 eV"}}, "failed": {"barrier for electrons": "an error in a change of 0.83 eV, against a bar of 0.13 and 0.27 for predicting no change"}}, "warnings": "An alloy is one small ordered cell, the interfaces are undoped, and the atoms don't vibrate. Whether a layer could be grown, or would relax its strain, separate or take another structure, is untested. Each bulk layer keeps a centre of inversion, so a ferroelectric is calculated unpolarised. The superlattice's free planes can polarise. In five junctions with a titanate, barring their moves in the plane changed the r²SCAN line-up by up to 0.05 eV. Relaxed in the DFT code's r²SCAN, eleven alloys' lattice constants lay from 0.1% below to 0.8% above the interpolated ones, so an alloy's strains can be out by that much. Two B cations in equal amounts are in rock-salt order, whose gap may be far from a random alloy's. The layers share an AO plane at one interface and a BO₂ plane at the other, and the barriers are the mean of the two. Those planes leave no charge even where the cations' valences differ, so any electron gas is left out.", "definitions": "The barrier for electrons is the second layer's conduction edge less the first's, and that for holes is the first's valence edge less the second's. Of the four methods, the last is the result, and the only one that the check against measurements speaks of. The substrate only sets the lattice in the plane. Strain is positive under tension, against a lattice that in an alloy is interpolated linearly between calculated ones.", "barriers_from_the_first_layer_into_the_second_eV": {"r²SCAN": {"electrons": 0.052, "holes": -0.041}, "HSE06": {"electrons": 0.219, "holes": -0.064}, "dielectric-dependent hybrid": {"electrons": 0.084, "holes": -0.242}, "that hybrid with spin–orbit coupling": {"electrons": 0.227, "holes": -0.247}}, "calculated_alignment": "staggered (type II)", "layers": [{"material": "KTaO₃", "is_an_ordered_model_of_an_alloy": false, "strains_along_the_cell_vectors_in_the_plane_percent": [-2.11, -2.11], "principal_strains_in_the_plane_percent": [-2.11, -2.11], "strain_along_the_growth_percent": 0.8, "mean_bonds_A": {"Ta–O": 1.972}, "mean_B_O_B_angles_degrees": {"in the plane": 179.8, "across the plane": 180.0}, "electronic_permittivity_r2scan": 4.86, "share_of_exact_exchange": 0.206, "orbitals_of_the_edges_r2scan": {"valence": {"O 2p": 0.999}, "conduction": {"Ta 5d": 1.0}}, "gap_eV": {"r²SCAN": 2.68, "HSE06": 3.64, "dielectric-dependent hybrid": 3.999, "that hybrid with spin–orbit coupling": 3.854}, "structure_before_relaxing_A": {"symbols": ["O", "O", "O", "O", "O", "O", "O", "O", "O", "O", "O", "O", "Ta", "Ta", "Ta", "Ta", "K", "K", "K", "K"], "cell": [[5.524, 0.0, 0.0], [0.0, 5.524, 0.0], [0.0, 0.0, 8.082705]], "positions": [[1.2429, 1.5191, -0.202078], [4.0049, 1.2429, 0.202078], [1.5191, 4.2811, -0.202078], [4.2811, 4.0049, 0.202078], [0.276186, 0.0, 2.020676], [2.485814, 2.762, 2.020676], [1.2429, 1.5191, 4.24343], [4.0049, 1.2429, 3.839274], [1.5191, 4.2811, 4.24343], [4.2811, 4.0049, 3.839274], [-0.276186, 0.0, 6.062029], [3.038186, 2.762, 6.062029], [0.0, 0.0, 0.0], [2.762, 2.762, 0.0], [0.0, 0.0, 4.041352], [2.762, 2.762, 4.041352], [2.762, 0.0, 2.020676], [0.0, 2.762, 2.020676], [2.762, 0.0, 6.062029], [0.0, 2.762, 6.062029]]}, "structure_after_relaxing_A": {"symbols": ["O", "O", "O", "O", "O", "O", "O", "O", "O", "O", "O", "O", "Ta", "Ta", "Ta", "Ta", "K", "K", "K", "K"], "cell": [[5.524, 0.0, 0.0], [0.0, 5.524, 0.0], [0.0, 0.0, 8.043456]], "positions": [[1.378832, 1.383162, 8.042561], [4.140832, 1.378838, 0.000896], [1.383168, 4.145162, 8.042561], [4.145168, 4.140838, 0.000896], [0.00083, 0.000186, 2.010864], [2.76117, 2.762186, 2.010864], [1.378832, 1.383162, 4.022624], [4.140832, 1.378838, 4.020832], [1.383168, 4.145162, 4.022624], [4.145168, 4.140838, 4.020832], [5.52317, -0.000186, 6.032592], [2.76283, 2.761814, 6.032592], [0.0, 0.0, -0.0], [2.762, 2.762, -0.0], [0.0, 0.0, 4.021728], [2.762, 2.762, 4.021728], [2.761977, -3e-06, 2.010864], [2.3e-05, 2.761997, 2.010864], [2.762023, 3e-06, 6.032592], [-2.3e-05, 2.762003, 6.032592]]}}, {"material": "CaTiO₃", "is_an_ordered_model_of_an_alloy": false, "strains_along_the_cell_vectors_in_the_plane_percent": [2.28, 2.28], "principal_strains_in_the_plane_percent": [2.28, 2.28], "strain_along_the_growth_percent": -1.46, "mean_bonds_A": {"Ti–O": 1.975}, "mean_B_O_B_angles_degrees": {"in the plane": 156.4, "across the plane": 153.1}, "electronic_permittivity_r2scan": 5.69, "share_of_exact_exchange": 0.176, "orbitals_of_the_edges_r2scan": {"valence": {"O 2p": 0.993}, "conduction": {"O 2p": 0.022, "Ti 3d": 0.977}}, "gap_eV": {"r²SCAN": 2.691, "HSE06": 3.796, "dielectric-dependent hybrid": 3.841, "that hybrid with spin–orbit coupling": 3.834}, "structure_before_relaxing_A": {"symbols": ["O", "O", "O", "O", "O", "O", "O", "O", "O", "O", "O", "O", "Ti", "Ti", "Ti", "Ti", "Ca", "Ca", "Ca", "Ca"], "cell": [[5.524, 0.0, 0.0], [0.0, 5.524, 0.0], [0.0, 0.0, 7.535498]], "positions": [[1.2429, 1.5191, -0.188392], [4.0049, 1.2429, 0.188392], [1.5191, 4.2811, -0.188392], [4.2811, 4.0049, 0.188392], [0.276194, 0.0, 1.883874], [2.485806, 2.762, 1.883874], [1.2429, 1.5191, 3.956141], [4.0049, 1.2429, 3.579357], [1.5191, 4.2811, 3.956141], [4.2811, 4.0049, 3.579357], [-0.276194, 0.0, 5.651623], [3.038194, 2.762, 5.651623], [0.0, 0.0, 0.0], [2.762, 2.762, 0.0], [0.0, 0.0, 3.767749], [2.762, 2.762, 3.767749], [2.762, 0.0, 1.883874], [0.0, 2.762, 1.883874], [2.762, 0.0, 5.651623], [0.0, 2.762, 5.651623]]}, "structure_after_relaxing_A": {"symbols": ["O", "O", "O", "O", "O", "O", "O", "O", "O", "O", "O", "O", "Ti", "Ti", "Ti", "Ti", "Ca", "Ca", "Ca", "Ca"], "cell": [[5.524, 0.0, 0.0], [0.0, 5.524, 0.0], [0.0, 0.0, 7.526673]], "positions": [[1.194969, 1.569515, 7.216688], [3.956969, 1.192485, 0.309985], [1.567031, 4.331515, 7.216688], [4.329031, 3.954485, 0.309985], [0.437428, 0.104485, 1.881668], [2.324572, 2.866485, 1.881668], [1.194969, 1.569515, 4.073322], [3.956969, 1.192485, 3.453351], [1.567031, 4.331515, 4.073322], [4.329031, 3.954485, 3.453351], [5.086572, -0.104485, 5.645005], [3.199428, 2.657515, 5.645005], [0.0, -0.0, 0.0], [2.762, 2.762, 0.0], [0.0, -0.0, 3.763337], [2.762, 2.762, 3.763337], [2.803752, -0.211277, 1.881668], [-0.041752, 2.550723, 1.881668], [2.720248, 0.211277, 5.645005], [0.041752, 2.973277, 5.645005]]}}], "superlattice": {"thicknesses_A": {"CaTiO₃": 20.7, "KTaO₃": 26.1}, "atoms_held": [1, 3, 6, 8, 11, 14, 17, 20, 23, 26, 29, 31, 34, 36, 39, 42, 45, 48, 51, 53, 56, 59, 63, 66, 70, 73, 76, 79, 82, 85, 89, 92, 95, 98, 102, 105, 108, 111, 115, 118], "structure_before_relaxing_A": {"symbols": ["O", "O", "O", "O", "O", "O", "O", "O", "O", "O", "O", "O", "O", "O", "O", "O", "O", "O", "O", "O", "O", "O", "O", "O", "O", "O", "O", "O", "O", "O", "O", "O", "O", "Ti", "Ti", "Ti", "Ti", "Ti", "Ti", "Ti", "Ti", "Ti", "Ti", "Ti", "Ca", "Ca", "Ca", "Ca", "Ca", "Ca", "Ca", "Ca", "Ca", "Ca", "Ca", "O", "O", "O", "O", "O", "O", "O", "O", "O", "O", "O", "O", "O", "O", "O", "O", "O", "O", "O", "O", "O", "O", "O", "O", "O", "O", "O", "O", "O", "O", "O", "O", "O", "O", "O", "O", "O", "O", "O", "Ta", "Ta", "Ta", "Ta", "Ta", "Ta", "Ta", "Ta", "Ta", "Ta", "Ta", "Ta", "Ta", "K", "K", "K", "K", "K", "K", "K", "K", "K", "K", "K", "K", "K"], "cell": [[5.524, 0.0, 0.0], [0.0, 5.524, 0.0], [0.0, 0.0, 46.839583]], "positions": [[1.194969, 1.569515, 46.529598], [1.194969, 1.569515, 7.216688], [1.194969, 1.569515, 14.743361], [3.956969, 1.192485, 7.836658], [3.956969, 1.192485, 15.363331], [1.567031, 4.331515, 46.529598], [1.567031, 4.331515, 7.216688], [1.567031, 4.331515, 14.743361], [4.329031, 3.954485, 7.836658], [4.329031, 3.954485, 15.363331], [0.437428, 0.104485, 1.881668], [0.437428, 0.104485, 9.408341], [0.437428, 0.104485, 16.935014], [2.324572, 2.866485, 1.881668], [2.324572, 2.866485, 9.408341], [2.324572, 2.866485, 16.935014], [1.194969, 1.569515, 4.073322], [1.194969, 1.569515, 11.599995], [1.194969, 1.569515, 19.126668], [3.956969, 1.192485, 3.453351], [3.956969, 1.192485, 10.980024], [3.956969, 1.192485, 18.506697], [1.567031, 4.331515, 4.073322], [1.567031, 4.331515, 11.599995], [1.567031, 4.331515, 19.126668], [4.329031, 3.954485, 3.453351], [4.329031, 3.954485, 10.980024], [4.329031, 3.954485, 18.506697], [5.086572, 5.419515, 5.645005], [5.086572, 5.419515, 13.171678], [3.199428, 2.657515, 5.645005], [3.199428, 2.657515, 13.171678], [3.199428, 2.657515, 20.698351], [0.0, 0.0, -0.0], [0.0, 0.0, 7.526673], [0.0, 0.0, 15.053346], [2.762, 2.762, 7.526673], [2.762, 2.762, 15.053346], [0.0, 0.0, 3.763337], [0.0, 0.0, 11.29001], [0.0, 0.0, 18.816683], [2.762, 2.762, 3.763337], [2.762, 2.762, 11.29001], [2.762, 2.762, 18.816683], [2.803752, 5.312723, 1.881668], [2.803752, 5.312723, 9.408341], [2.803752, 5.312723, 16.935014], [5.482248, 2.550723, 1.881668], [5.482248, 2.550723, 9.408341], [5.482248, 2.550723, 16.935014], [2.720248, 0.211277, 5.645005], [2.720248, 0.211277, 13.171678], [0.041752, 2.973277, 5.645005], [0.041752, 2.973277, 13.171678], [0.041752, 2.973277, 20.698351], [1.378832, 1.383162, 22.70832], [1.378832, 1.383162, 30.751776], [1.378832, 1.383162, 38.795232], [4.140832, 1.378838, 22.710111], [4.140832, 1.378838, 30.753567], [4.140832, 1.378838, 38.797023], [4.140832, 1.378838, 0.000896], [1.383168, 4.145162, 22.70832], [1.383168, 4.145162, 30.751776], [1.383168, 4.145162, 38.795232], [4.145168, 4.140838, 22.710111], [4.145168, 4.140838, 30.753567], [4.145168, 4.140838, 38.797023], [4.145168, 4.140838, 0.000896], [0.00083, 0.000186, 24.720079], [0.00083, 0.000186, 32.763535], [0.00083, 0.000186, 40.806991], [2.76117, 2.762186, 24.720079], [2.76117, 2.762186, 32.763535], [2.76117, 2.762186, 40.806991], [1.378832, 1.383162, 26.731839], [1.378832, 1.383162, 34.775295], [1.378832, 1.383162, 42.818751], [4.140832, 1.378838, 26.730047], [4.140832, 1.378838, 34.773503], [4.140832, 1.378838, 42.816959], [1.383168, 4.145162, 26.731839], [1.383168, 4.145162, 34.775295], [1.383168, 4.145162, 42.818751], [4.145168, 4.140838, 26.730047], [4.145168, 4.140838, 34.773503], [4.145168, 4.140838, 42.816959], [5.52317, 5.523814, 20.698351], [5.52317, 5.523814, 28.741807], [5.52317, 5.523814, 36.785263], [5.52317, 5.523814, 44.828719], [2.76283, 2.761814, 28.741807], [2.76283, 2.761814, 36.785263], [2.76283, 2.761814, 44.828719], [0.0, 0.0, 22.709215], [0.0, 0.0, 30.752671], [0.0, 0.0, 38.796127], [2.762, 2.762, 22.709215], [2.762, 2.762, 30.752671], [2.762, 2.762, 38.796127], [2.762, 2.762, -0.0], [0.0, 0.0, 26.730943], [0.0, 0.0, 34.774399], [0.0, 0.0, 42.817855], [2.762, 2.762, 26.730943], [2.762, 2.762, 34.774399], [2.762, 2.762, 42.817855], [2.761977, 5.523997, 24.720079], [2.761977, 5.523997, 32.763535], [2.761977, 5.523997, 40.806991], [2.3e-05, 2.761997, 24.720079], [2.3e-05, 2.761997, 32.763535], [2.3e-05, 2.761997, 40.806991], [2.762023, 3e-06, 20.698351], [2.762023, 3e-06, 28.741807], [2.762023, 3e-06, 36.785263], [2.762023, 3e-06, 44.828719], [5.523977, 2.762003, 28.741807], [5.523977, 2.762003, 36.785263], [5.523977, 2.762003, 44.828719]]}, "structure_after_relaxing_A": {"symbols": ["O", "O", "O", "O", "O", "O", "O", "O", "O", "O", "O", "O", "O", "O", "O", "O", "O", "O", "O", "O", "O", "O", "O", "O", "O", "O", "O", "O", "O", "O", "O", "O", "O", "Ti", "Ti", "Ti", "Ti", "Ti", "Ti", "Ti", "Ti", "Ti", "Ti", "Ti", "Ca", "Ca", "Ca", "Ca", "Ca", "Ca", "Ca", "Ca", "Ca", "Ca", "Ca", "O", "O", "O", "O", "O", "O", "O", "O", "O", "O", "O", "O", "O", "O", "O", "O", "O", "O", "O", "O", "O", "O", "O", "O", "O", "O", "O", "O", "O", "O", "O", "O", "O", "O", "O", "O", "O", "O", "O", "Ta", "Ta", "Ta", "Ta", "Ta", "Ta", "Ta", "Ta", "Ta", "Ta", "Ta", "Ta", "Ta", "K", "K", "K", "K", "K", "K", "K", "K", "K", "K", "K", "K", "K"], "cell": [[5.524, 0.0, 0.0], [0.0, 5.524, 0.0], [0.0, 0.0, 46.839583]], "positions": [[1.260403, 1.484244, 46.742015], [1.194969, 1.569515, 7.216688], [1.156021, 1.550652, 14.724099], [3.956969, 1.192485, 7.836658], [3.939265, 1.137832, 15.345353], [1.473258, 4.260847, 46.73092], [1.567031, 4.331515, 7.216688], [1.596443, 4.313073, 14.747599], [4.329031, 3.954485, 7.836658], [4.326093, 3.906883, 15.369181], [0.359735, 0.05361, 1.892398], [0.437428, 0.104485, 9.408341], [0.409324, 0.121163, 16.925677], [2.386992, 2.840569, 1.904466], [2.324572, 2.866485, 9.408341], [2.341603, 2.819074, 16.920639], [1.138473, 1.568615, 4.059328], [1.194969, 1.569515, 11.599995], [1.143453, 1.596307, 19.057204], [3.92772, 1.127907, 3.477819], [3.956969, 1.192485, 10.980024], [3.960835, 1.28029, 18.534229], [1.628624, 4.331711, 4.071998], [1.567031, 4.331515, 11.599995], [1.414868, 4.236724, 18.956886], [4.358788, 3.884005, 3.483036], [4.329031, 3.954485, 10.980024], [4.249825, 4.031354, 18.570653], [5.085775, 5.396226, 5.649955], [5.086572, 5.419515, 13.171678], [3.203546, 2.63146, 5.652622], [3.199428, 2.657515, 13.171678], [3.032283, 2.773389, 20.767473], [0.0486, -0.073263, -0.032801], [0.0, 0.0, 7.526673], [-0.022272, 0.110048, 15.037039], [2.762, 2.762, 7.526673], [2.786118, 2.856916, 15.040389], [-0.035025, 0.115737, 3.770351], [0.0, 0.0, 11.29001], [0.029195, -0.093519, 18.783299], [2.802211, 2.881431, 3.791689], [2.762, 2.762, 11.29001], [2.698704, 2.641637, 18.788727], [2.755554, 5.378358, 1.865638], [2.803752, 5.312723, 9.408341], [2.79103, 5.314391, 16.960689], [5.533086, 2.604728, 1.861144], [5.482248, 2.550723, 9.408341], [5.485872, 2.586526, 16.992009], [2.717908, 0.246545, 5.64801], [2.720248, 0.211277, 13.171678], [0.04846, 3.009913, 5.64482], [0.041752, 2.973277, 13.171678], [-0.059047, 2.889262, 20.612803], [1.206229, 1.558615, 22.527293], [1.378832, 1.383162, 30.751776], [1.384013, 1.382855, 38.787316], [4.003734, 1.242671, 22.808515], [4.140832, 1.378838, 30.753567], [4.141098, 1.382681, 38.800752], [4.047658, 1.292337, 0.25422], [1.485313, 4.244651, 22.660268], [1.383168, 4.145162, 30.751776], [1.384158, 4.140164, 38.787285], [4.29148, 3.994022, 22.788353], [4.145168, 4.140838, 30.753567], [4.14149, 4.13979, 38.800767], [4.231535, 4.063283, 0.240751], [0.066523, 0.01689, 24.734731], [0.00083, 0.000186, 32.763535], [0.0208, -0.00121, 40.798489], [2.713038, 2.742612, 24.73155], [2.76117, 2.762186, 32.763535], [2.742307, 2.76087, 40.802307], [1.393676, 1.370504, 26.7672], [1.378832, 1.383162, 34.775295], [1.390718, 1.37657, 42.848396], [4.154023, 1.382619, 26.729157], [4.140832, 1.378838, 34.773503], [4.149251, 1.386073, 42.778429], [1.380578, 4.132719, 26.758805], [1.383168, 4.145162, 34.775295], [1.382242, 4.135352, 42.848528], [4.143196, 4.14449, 26.712833], [4.145168, 4.140838, 34.773503], [4.1401, 4.144169, 42.778784], [5.361544, 5.429542, 20.780115], [5.517238, 5.519736, 28.746955], [5.52317, 5.523814, 36.785263], [5.437707, 5.519578, 44.821209], [2.775153, 2.762854, 28.746613], [2.76283, 2.761814, 36.785263], [2.86149, 2.75627, 44.823149], [-0.010844, 0.021871, 22.713639], [0.0, 0.0, 30.752671], [0.002058, -0.000281, 38.821595], [2.776846, 2.773899, 22.713528], [2.762, 2.762, 30.752671], [2.761411, 2.761721, 38.76466], [2.753086, 2.702759, -0.074976], [0.008558, -0.003164, 26.739861], [0.0, 0.0, 34.774399], [-0.003489, -0.001288, 42.868076], [2.763613, 2.755676, 26.740352], [2.762, 2.762, 34.774399], [2.768869, 2.760433, 42.757339], [2.770766, 5.504925, 24.760528], [2.761977, 5.523997, 32.763535], [2.763396, 5.523101, 40.800514], [0.005932, 2.758481, 24.75423], [2.3e-05, 2.761997, 32.763535], [0.001466, 2.761302, 40.800364], [2.751319, 0.024656, 20.690651], [2.765519, -0.002668, 28.749769], [2.762023, 3e-06, 36.785263], [2.763749, -0.003946, 44.817264], [5.526031, 2.760216, 28.749262], [5.523977, 2.762003, 36.785263], [5.533781, 2.762326, 44.815638]]}}, "run_times": ["r²SCAN relaxation of a strained layer in the DFT code, 4 runs (20 atoms): 21 to 33 s each on 16 vCPUs (AMD EPYC).", "r²SCAN bands and permittivity of a strained layer in the DFT code, 2 runs (20 atoms): 64 to 101 s each on 16 vCPUs (AMD EPYC, Intel Xeon).", "r²SCAN, HSE06, dielectric-dependent hybrid and spin–orbit levels of a strained layer in the DFT code, 2 runs (20 atoms): 117 to 190 s each on 16 vCPUs (Intel Xeon).", "r²SCAN relaxation of the superlattice (120 atoms): 188 s on 16 vCPUs (AMD EPYC)."]}